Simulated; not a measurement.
{"formula": "Na2GaCrO4", "space_group": "P2/m", "property": "band gap", "method": {"name": "HSE06, without phonons or spin–orbit coupling", "program": "dft", "known_error": "In our tests on 44 magnetic insulators of 3d metals, HSE06 missed the measured gap, mostly an edge of absorption, by 0.7 eV on average, and was usually too wide."}, "notes": ["Whether the gap is direct is judged in the zone of the magnetic cell, which is twice as large as the crystal's primitive cell and folds its bands.", "Excitations within a partly filled d shell can absorb light far below this gap.", "The remaining notes are on the crystal's structure and ground state.", "r²SCAN+U can choose the wrong magnetic order, or give one to a crystal that really has none."], "values": {"band_gap_eV": 4.89, "gap_type": "indirect", "least_direct_gap_eV": 4.99, "sizes_of_the_largest_moments_within_atomic_spheres_μB": {"Cr": 2.49}}, "structure": {"cell": {"a": 5.177, "b": 2.974, "c": 5.572, "beta": 107.95}, "sites": [["Na", "1a", 0, 0, 0], ["Na", "1e", 0.5, 0.5, 0], ["Ga", "1f", 0, 0.5, 0.5], ["Cr", "1g", 0.5, 0, 0.5], ["O", "2m", 0.2323, 0, 0.6982], ["O", "2n", 0.2661, 0.5, 0.3015]], "relaxed_in": "r²SCAN+U (U = 1 eV on Cr)", "starting_structure": "a calculated one from the Alexandria database"}, "ground_state": {"method": "r²SCAN+U", "program": "dft", "energy_above_hull_meV_per_atom": 10, "band_gap_eV": 3.55, "magnetic_order": "antiferromagnetic"}, "run_times": {"this_property": ["HSE06 single point with band energies (16 atoms, 48 k-points, bands at 4 k-points, spin-polarised): 17 s on 16 vCPUs (AMD EPYC)."]}}